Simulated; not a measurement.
{"formula": "SrY5In6", "space_group": "Immm", "property": "relaxed structure and formation energy", "method": {"name": "r²SCAN", "program": "dft", "known_error": "On alloys and other crystals with few anions or none in our tests, it missed measured formation enthalpies by 0.05 eV per atom and volumes by 1.5% on average. Its competing phases and elements may have used any of our builds. Put on one zero, their energies agreed within 0.13 meV per atom in nine of ten, but about one magnetic run in fifty ended in another state."}, "notes": ["A learned potential took the relaxation's first steps, and DFT finished it. No distortion of lower symmetry was looked for, except any that an order of spins or orbitals brings, so the crystal may be unstable against one.", "The hull is built from a list of measured and predicted phases of these elements, in the same method. Most of those were relaxed by a learned potential and then loosely by DFT, which in a few left the potential's cell as it was.", "In our tests the cohesive energies of 22 transition metals missed by 0.4 eV per atom on average, and a compound carries its elements' errors in proportion.", "The states at the Fermi level are averaged over about 0.1 eV.", "A label such as Y1 counts that element's sites, in the structure's order.", "The formation energy is relative to fcc Sr (ferromagnetic in r²SCAN, unlike the real metal; the moments lower that metal by about 8 meV per Sr atom), hcp Y (ferromagnetic in r²SCAN, unlike the real metal; the moments lower that metal by about 40 meV per Y atom) and tetragonal In.", "Our list of phases has no other structure of this formula, so none was compared."], "structure": {"cell": {"a": 5.377, "b": 7.572, "c": 16.126}, "sites": [["Sr", "2a", 0, 0, 0], ["Y", "2d", 0.5, 0, 0.5], ["Y", "4i", 0, 0, 0.3301], ["Y", "4j", 0.5, 0, 0.1592], ["In", "4h", 0, 0.2312, 0.5], ["In", "8l", 0, 0.2593, 0.1711]], "relaxed_in": "r²SCAN", "before_relaxation": {"source": "a calculated one from the Alexandria database", "space_group": "Immm", "cell": {"a": 5.41, "b": 7.541, "c": 16.23}, "sites": [["Sr", "2a", 0, 0, 0], ["Y", "2d", 0.5, 0, 0.5], ["Y", "4i", 0, 0, 0.3308], ["Y", "4j", 0.5, 0, 0.1607], ["In", "4h", 0, 0.233, 0.5], ["In", "8l", 0, 0.2583, 0.1707]]}}, "values": {"formation_energy_eV_per_atom": -0.577, "energy_above_hull_meV_per_atom": 34, "cohesive_energy_eV_per_atom": 3.64, "band_gap_eV": 0.0, "states_at_fermi_level_per_eV_per_atom": 0.47, "unenhanced_sommerfeld_coefficient_mJ_per_K2_per_mol_of_atoms": 1.12, "density_g_per_cm3": 6.18, "volume_Å3_per_atom": 27.36, "magnetic_order": "none", "dimensions_of_bonding": 3, "is_polar": false, "nearest_neighbours_Å": {"Y–In": 3.21, "Sr–In": 3.37}, "neighbours": {"Sr": "8 In (4 at 3.37 and 4 at 3.39 Å) and 6 Y (4 at 3.72 and 2 at 3.79 Å)", "Y1": "8 In (4 at 3.21 and 4 at 3.31 Å) and 2 Sr at 3.79 Å", "Y2": "8 In (2 at 3.23 and 6 at 3.25 Å) and 6 Y (2 at 3.79, 2 at 3.84 and 2 at 3.85 Å)", "Y3": "8 In (2 at 3.28, 2 at 3.29 and 4 at 3.33 Å), 2 Sr at 3.72 Å and 4 Y (2 at 3.79 and 2 at 3.85 Å)", "In1": "6 Y (2 at 3.21, 2 at 3.25 and 2 at 3.28 Å), 2 Sr at 3.37 Å and 1 In at 3.50 Å", "In2": "7 Y at 3.23 to 3.33 Å, 1 Sr at 3.39 Å and 3 In (1 at 3.64 and 2 at 3.70 Å)"}, "lowest_mixture_of_other_formulas": [{"formula": "YIn", "space_group": "Cmcm", "share_of_atoms": 0.833, "formation_energy_eV_per_atom": -0.621, "structure_is_by_analogy": true}, {"formula": "SrIn", "space_group": "Fdd2", "share_of_atoms": 0.167, "formation_energy_eV_per_atom": -0.564, "structure_is_from": "the Materials Project"}], "energy_above_that_mixture_meV_per_atom": 34}, "notes_on_the_results": {"notes": ["The YIn in the mixture lies 17 meV per atom below a measured form, which is in space group Pm-3m (COD 1539397).", "No lower state came from starting with parallel or opposed spins."]}, "run_times": {"relaxation_and_ground_state": ["The learned potential PET-MAD, first guess at the structure, which DFT may not use (12 atoms): 10 s on 4 vCPUs (AMD EPYC).", "r²SCAN single point, 11 runs (12 atoms): from 15 s (120 k-points, light settings) to 41 s (120 k-points, spin-polarised, light settings) on 4 vCPUs (AMD EPYC), summing to 5.4 min.", "r²SCAN relaxation (12 atoms, 135 k-points, 5 steps): 13 s on 16 vCPUs (AMD EPYC).", "r²SCAN single point with band energies (12 atoms, 144 k-points, bands at 110 k-points): 16 s on 16 vCPUs (AMD EPYC).", "Together these used 30 vCPU-minutes."]}}